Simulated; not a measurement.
{"formula": "ZnAu2F12", "space_group": "C2/c", "property": "refractive index and optical absorption", "method": {"name": "r²SCAN by independent particles, moved to HSE06's gap, without excitons, local fields, phonons or spin–orbit coupling", "program": "dft", "known_error": "In our tests on 54 crystals with direct gaps over 1.2 eV, it missed the refractive index measured below the gap by 3% on average, while Abbe numbers were about a quarter too high, and absorption near the edge was often only half the measured."}, "notes": ["If p, d or f levels of Au form a band edge, spin–orbit coupling mixes them, which can brighten a weak or forbidden transition, though not one that parity forbids.", "If this gap lies between the filled and the empty d levels of Au, excitations within that shell can absorb light far below it.", "The onsets share the error of HSE06's gap. In our one test on a compound with trivalent Cu, Ag or Au, the mixed-valent AgO, HSE06's gap was a few tenths of an eV narrower than the measured one, though it often overstates other metals' gaps between d levels.", "Coordinates of k are in the reciprocal axes of the conventional cell.", "The remaining notes are on the crystal's structure and ground state.", "In our tests on compounds of Rh, Ir, Pd, Pt or Au with oxygen or a halogen, the gap in r²SCAN was typically 30 to 50% narrower than HSE06's, which may itself be too wide."], "structure": {"cell": {"a": 10.565, "b": 8.489, "c": 9.834, "beta": 117.11}, "sites": [["Zn", "4e", 0, 0.1664, 0.25], ["Au", "8f", 0.2487, 0.0007, 0.6232], ["F", "8f", 0.1261, 0.1595, 0.4788], ["F", "8f", 0.1262, -0.0014, 0.7243], ["F", "8f", 0.1336, 0.3489, 0.7376], ["F", "8f", 0.131, 0.3345, 0.2396], ["F", "8f", 0.132, 0.157, 0.9914], ["F", "8f", 0.1341, 0.4955, 0.4742]], "relaxed_in": "r²SCAN", "starting_structure": "a guess, made by putting other elements into another crystal's structure, and relaxing or resizing it with learned potentials"}, "values": {"refractive_index_at_long_wavelengths": 1.82, "electronic_permittivity": 3.33, "refractive_index_at_589_nm": 1.88, "refractive_index_at_589_nm_by_polarisation": {"along b": 1.87, "at 5° from c": 1.87, "nearly perpendicular to the bc plane": 1.89}, "birefringence_at_long_wavelengths": 0.02, "birefringence_at_589_nm": 0.021, "abbe_number": 21, "onset_of_direct_absorption_at_1_per_μm_eV": 4.16, "onset_above_band_gap_eV": 0.15, "onset_of_direct_absorption_at_10_per_μm_eV": 4.38, "direct_absorption_at_589_nm_per_μm": 0, "efficiency_of_an_ideal_solar_cell_0.5_μm_thick_by_direct_absorption_percent": 0.0}, "ground_state": {"method": "r²SCAN", "program": "dft", "energy_above_hull_meV_per_atom": 0, "magnetic_order": "none"}, "notes_on_the_results": {"notes": ["Every transition is moved up by 1.64 eV, which makes the least direct gap 4.01 eV, as in HSE06. That is also its band gap.", "The transition across r²SCAN's least direct gap, at the zone-boundary point k = (0.5, 0.5, 0), is forbidden or nearly so: its Kane energy 2|p|²/m is under 0.01 eV. The first transition at that point whose mean Kane energy is 1 eV or more lies 2.21 eV higher.", "The polarisations' onsets lie close together: their spread, from where one reaches 1 per μm to where all do, is 0.05 eV.", "Up to 11 eV, the mean ε₂, smoothed by 0.1 eV, has 5 peaks, of which the lowest in energy and the most prominent are 1.8 at 4.6 eV, 3.5 at 5.5 eV, 4.8 at 6.2 eV and 7.2 at 7.6 eV.", "In hindsight, the test on AgO probably shows no error of HSE06's."]}, "run_times": {"this_property": ["HSE06 single point with band energies (30 atoms, 45 k-points, bands at 7 k-points): 57 s on 16 vCPUs (AMD EPYC).", "r²SCAN single point with independent-particle optics (30 atoms, 48 k-points, 220 bands, k·p interpolation between the k-points): 44 s on 16 vCPUs (AMD EPYC).", "r²SCAN single point with independent-particle optics (30 atoms, 48 k-points, 1 k-point for the optics, 42 empty bands): 15 s on 16 vCPUs (AMD EPYC).", "Together these used 31 vCPU-minutes."]}}